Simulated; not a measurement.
{"material": "ScRu on Si(110)", "family": "metallic compounds on silicon and germanium", "design": {"semiconductor": "Si", "face": "(110)", "contact": "ScRu"}, "name": "ScRu on Si(110)", "semiconductor": "Si", "semiconductor_face": "(110)", "contact": "ScRu", "contact_structure": "relaxed from COD 1523180", "contact_space_group": "Pm-3m", "spin": "none, so any magnetic order is left out", "terminating_element": null, "segregated_element": null, "method": "Periodic cells of alternating semiconductor and contact, each with two interfaces and its own orientation of the contact, which takes the strain. The learned potential PET-MAD chose each cell's endings and arrangement. Our DFT code then relaxed all but the semiconductor's middle in r²SCAN (PAW, 480 eV). A barrier joins r²SCAN's Fermi level to the bulk's HSE06 band edges through the electrostatic potential in that middle, with spin–orbit coupling in the valence edge. It and the interface energy are means of the cell's two interfaces. The interface energy is against the bulk semiconductor and the strained contact, whose strain energy is the learned potential's, at the chemical potentials given, which are in the middle of any range that is left free, and against the pure element for any added atoms. That with no reservoir has each cell at the potentials that favour it least, of those that the two crystals allow. A relaxation has settled once its forces are under 0.12 eV/Å and the next step promises under 0.03 eV, or once they are under 0.35 eV/Å and two steps have gained under 0.03 eV.", "check_against_measurements": {"summary": "This method failed its comparison with measurements on such contacts. Against published barriers of 12 compound contacts on Si and Ge, half of them sputtered nitrides and most with one reading, it was 0.30 eV off (root mean square). The difference between two contacts was 0.36 eV off, which is worse than the 0.26 eV of predicting none, and had the right sign in only 7 of 18 pairs that differ by 0.2 eV or more. Three of the nitrides, including the worst miss, had an amorphous layer at the interface, which the calculation lacks, but it fails without them too. SiGe and interface energies are unchecked. So these values are this method's, and aren't known to be a real contact's.", "properties": {}}, "notes": ["every interface is clean and at 0 K; the search lets the outer 3 to 4 Å of each crystal mix, which for a reactive metal can take up most or all of the contact, as that may be only 11 Å thick", "the search is short and can miss the lowest arrangement, and the barriers have no image lowering or band bending", "the k-mesh is shifted to leave out the zone's centre, so states at a band's very edge aren't sampled; a negative barrier means that the Fermi level lies in the band, and its size is rough", "VASP supplied the band edges' small steps from the k-mesh to the true extrema, and the spin–orbit shift"], "caution": "Some of these results are doubtful; see the notes after them.", "electron_barrier_eV": 0.25, "hole_barrier_eV": 0.87, "hse06_band_gap_eV": 1.12, "interface_energy_J_per_m2": -0.42, "interface_energy_with_no_reservoir_J_per_m2": -0.28, "values_are": "means over the cells", "cells_without_a_result": 0, "barrier_standard_error_eV": 0.08, "barrier_standard_error_is": "from the difference between a cell's two interfaces", "chemical_potentials_against_the_elements_eV": {"Si": 0.0, "Sc": -0.58, "Ru": -0.58}, "cells": [{"contact_face": "(110)", "contact_strains_percent": [-1.6, -1.6], "area_angstrom2": 41.8, "formula": "Ru18Sc19Si52", "electron_barrier_eV": 0.4, "hole_barrier_eV": 0.72, "interface_energy_J_per_m2": -0.52, "rough_electron_barriers_at_the_semiconductors_upper_and_lower_faces_from_the_field_in_its_middle_eV": [0.22, 0.58], "depth_of_the_deepest_atom_whose_bonding_differs_from_the_bulks_angstrom": 4.1, "k_mesh": [6, 4, 1], "largest_force_eV_per_angstrom": 0.089, "relaxation_settled": true, "thickest_mixed_layer_angstrom": 3.3, "contact_atoms": 37, "contact_atoms_over_3.6_angstrom_from_the_semiconductors": 18, "structure_from_the_learned_potential": {"lattice_angstrom": [[0.0, 5.44, 0.0], [-7.693, 0.0, 0.0], [2.224, 2.535, 37.659]], "species": ["Sc", "Sc", "Ru", "Sc", "Ru", "Ru", "Si", "Si", "Ru", "Ru", "Sc", "Si", "Si", "Si", "Sc", "Si", "Ru", "Si", "Si", "Si", "Si", "Si", "Si", "Si", "Si", "Si", "Si", "Si", "Si", "Si", "Si", "Si", "Si", "Si", "Si", "Si", "Si", "Si", "Si", "Si", "Si", "Si", "Si", "Si", "Si", "Si", "Si", "Si", "Si", "Si", "Si", "Si", "Si", "Si", "Si", "Si", "Si", "Si", "Si", "Sc", "Sc", "Si", "Si", "Si", "Si", "Ru", "Ru", "Ru", "Sc", "Sc", "Sc", "Ru", "Ru", "Ru", "Sc", "Sc", "Sc", "Ru", "Ru", "Ru", "Sc", "Sc", "Sc", "Ru", "Ru", "Ru", "Sc", "Sc", "Sc"], "cartesian_positions_angstrom": [[-5.042, 1.356, -14.63], [-2.468, 3.245, -14.398], [-5.066, 4.1, -14.422], [-7.635, 4.976, -14.41], [-7.64, 2.214, -14.335], [-2.523, 0.548, -14.343], [-6.208, 2.929, -12.697], [-3.867, 5.082, -12.628], [-3.936, 2.415, -12.159], [-6.137, 0.464, -12.064], [-1.266, 1.311, -11.989], [-7.852, 4.185, -11.508], [-2.361, 3.61, -10.852], [-4.562, 1.23, -10.308], [-5.432, 3.964, -10.188], [-6.912, 0.899, -9.81], [-8.069, 2.877, -9.375], [-3.2, 5.151, -9.321], [-1.447, 0.931, -8.675], [-7.619, 4.723, -8.004], [-5.941, 2.442, -8.024], [-4.0, 3.892, -7.555], [-1.879, 2.89, -7.464], [-5.792, 1.416, -5.84], [-1.891, 1.321, -5.735], [-3.899, 0.009, -5.774], [0.053, -0.002, -5.764], [-3.846, 4.08, -3.846], [0.0, 4.08, -3.846], [-1.923, 2.72, -3.846], [-5.77, 2.72, -3.846], [-1.923, 1.36, -1.923], [-5.77, 1.36, -1.923], [0.0, 0.0, -1.923], [-3.846, 0.0, -1.923], [0.0, 4.08, 0.0], [-3.846, 4.08, 0.0], [-5.77, 2.72, 0.0], [-1.923, 2.72, 0.0], [-5.77, 1.36, 1.923], [-1.923, 1.36, 1.923], [-3.846, 0.0, 1.923], [0.0, 0.0, 1.923], [-3.846, 4.08, 3.846], [0.0, 4.08, 3.846], [-1.923, 2.72, 3.846], [-5.77, 2.72, 3.846], [-1.943, 1.357, 5.78], [-5.755, 1.346, 5.753], [-0.008, 0.018, 5.753], [-3.846, -0.019, 5.789], [-0.01, 4.043, 7.62], [-5.778, 2.737, 7.648], [-1.939, 2.726, 7.712], [-3.859, 4.107, 7.767], [-5.877, 1.359, 9.532], [-7.586, 5.255, 9.595], [-1.847, 1.428, 9.682], [-3.878, 0.082, 9.746], [-4.316, 2.914, 11.186], [-1.672, 4.893, 11.463], [-6.832, 1.82, 11.786], [-6.611, 4.307, 12.009], [-1.689, 2.194, 12.037], [-4.316, 0.215, 12.223], [-0.24, 3.108, 13.745], [-2.838, 1.161, 13.831], [-5.406, 4.777, 14.061], [-0.253, 0.365, 14.065], [-2.853, 3.891, 14.086], [-5.378, 2.092, 14.124], [-1.555, 4.839, 16.253], [-6.683, 1.197, 16.285], [-4.116, 3.004, 16.3], [-1.554, 2.11, 16.338], [-6.708, 3.916, 16.368], [-4.11, 0.285, 16.388], [-2.837, 1.197, 18.606], [-0.279, 3.014, 18.614], [-5.409, 4.822, 18.62], [-2.836, 3.913, 18.614], [-0.274, 0.296, 18.615], [-5.412, 2.106, 18.626], [-1.535, 4.841, 20.902], [-6.688, 1.193, 20.983], [-4.148, 2.992, 20.905], [-1.537, 2.092, 20.87], [-6.692, 3.917, 20.903], [-4.141, 0.292, 20.877]]}, "structure_relaxed_in_r2scan": {"lattice_angstrom": [[0.0, 5.44, 0.0], [-7.693, 0.0, 0.0], [2.236, 2.529, 37.676]], "species": ["Sc", "Sc", "Ru", "Sc", "Ru", "Ru", "Si", "Si", "Ru", "Ru", "Sc", "Si", "Si", "Si", "Sc", "Si", "Ru", "Si", "Si", "Si", "Si", "Si", "Si", "Si", "Si", "Si", "Si", "Si", "Si", "Si", "Si", "Si", "Si", "Si", "Si", "Si", "Si", "Si", "Si", "Si", "Si", "Si", "Si", "Si", "Si", "Si", "Si", "Si", "Si", "Si", "Si", "Si", "Si", "Si", "Si", "Si", "Si", "Si", "Si", "Sc", "Sc", "Si", "Si", "Si", "Si", "Ru", "Ru", "Ru", "Sc", "Sc", "Sc", "Ru", "Ru", "Ru", "Sc", "Sc", "Sc", "Ru", "Ru", "Ru", "Sc", "Sc", "Sc", "Ru", "Ru", "Ru", "Sc", "Sc", "Sc"], "cartesian_positions_angstrom": [[-5.035, 1.359, -14.614], [-2.48, 3.251, -14.402], [-5.078, 4.093, -14.444], [-7.638, 4.998, -14.438], [-7.656, 2.238, -14.368], [-2.513, 0.531, -14.354], [-6.225, 2.934, -12.69], [-3.901, 5.081, -12.632], [-3.948, 2.44, -12.147], [-6.124, 0.484, -12.069], [-1.302, 1.314, -11.988], [-7.844, 4.198, -11.514], [-2.363, 3.64, -10.873], [-4.625, 1.271, -10.267], [-5.442, 3.984, -10.09], [-7.01, 0.864, -9.867], [-8.073, 2.898, -9.382], [-3.204, 5.191, -9.33], [-1.473, 0.97, -8.634], [-7.677, 4.73, -8.006], [-5.919, 2.342, -8.07], [-3.997, 3.87, -7.56], [-1.845, 2.951, -7.422], [-5.778, 1.405, -5.838], [-1.883, 1.331, -5.738], [-3.884, -0.005, -5.78], [0.062, -0.006, -5.765], [-3.846, 4.08, -3.846], [0.0, 4.08, -3.846], [-1.923, 2.72, -3.846], [-5.77, 2.72, -3.846], [-1.923, 1.36, -1.923], [-5.77, 1.36, -1.923], [0.0, 0.0, -1.923], [-3.846, 0.0, -1.923], [0.0, 4.08, 0.0], [-3.846, 4.08, 0.0], [-5.77, 2.72, 0.0], [-1.923, 2.72, 0.0], [-5.77, 1.36, 1.923], [-1.923, 1.36, 1.923], [-3.846, 0.0, 1.923], [0.0, 0.0, 1.923], [-3.846, 4.08, 3.846], [0.0, 4.08, 3.846], [-1.923, 2.72, 3.846], [-5.77, 2.72, 3.846], [-1.949, 1.37, 5.789], [-5.756, 1.349, 5.752], [-0.016, 0.024, 5.753], [-3.846, -0.016, 5.781], [-0.021, 4.059, 7.623], [-5.787, 2.753, 7.634], [-1.943, 2.727, 7.735], [-3.862, 4.13, 7.769], [-5.906, 1.376, 9.513], [-7.55, 5.227, 9.628], [-1.815, 1.453, 9.722], [-3.87, 0.088, 9.761], [-4.333, 2.916, 11.182], [-1.717, 4.883, 11.455], [-6.731, 1.832, 11.821], [-6.616, 4.305, 11.987], [-1.74, 2.206, 12.058], [-4.315, 0.244, 12.245], [-0.218, 3.078, 13.693], [-2.826, 1.138, 13.855], [-5.413, 4.763, 14.034], [-0.241, 0.337, 14.065], [-2.846, 3.882, 14.089], [-5.352, 2.086, 14.188], [-1.548, 4.832, 16.255], [-6.683, 1.18, 16.296], [-4.104, 2.994, 16.318], [-1.55, 2.102, 16.351], [-6.702, 3.908, 16.386], [-4.107, 0.265, 16.41], [-2.829, 1.185, 18.613], [-0.275, 3.005, 18.61], [-5.405, 4.815, 18.629], [-2.828, 3.903, 18.635], [-0.268, 0.283, 18.626], [-5.407, 2.099, 18.65], [-1.536, 4.836, 20.927], [-6.685, 1.195, 20.985], [-4.13, 2.987, 20.937], [-1.532, 2.085, 20.875], [-6.683, 3.92, 20.907], [-4.139, 0.282, 20.89]]}}, {"contact_face": "(100)", "contact_strains_percent": [4.3, -1.6], "area_angstrom2": 62.8, "formula": "Ru30Sc27Si85", "electron_barrier_eV": 0.14, "hole_barrier_eV": 0.98, "interface_energy_J_per_m2": -0.42, "depth_of_the_deepest_atom_whose_bonding_differs_from_the_bulks_angstrom": 3.9, "k_mesh": [4, 4, 1], "largest_force_eV_per_angstrom": 0.119, "relaxation_settled": true, "thickest_mixed_layer_angstrom": 2.2, "contact_atoms": 57, "contact_atoms_over_3.6_angstrom_from_the_semiconductors": 31, "structure_from_the_learned_potential": {"lattice_angstrom": [[3.846, 5.44, 0.0], [-7.693, 5.44, 0.0], [-0.386, -0.157, 41.277]], "species": ["Ru", "Ru", "Ru", "Ru", "Ru", "Ru", "Sc", "Sc", "Sc", "Sc", "Sc", "Sc", "Ru", "Ru", "Ru", "Ru", "Ru", "Ru", "Si", "Si", "Si", "Si", "Si", "Si", "Sc", "Sc", "Si", "Si", "Si", "Si", "Si", "Si", "Si", "Si", "Si", "Si", "Si", "Si", "Si", "Si", "Si", "Si", "Si", "Si", "Si", "Si", "Si", "Si", "Si", "Si", "Si", "Si", "Si", "Si", "Si", "Si", "Si", "Si", "Si", "Si", "Si", "Si", "Si", "Si", "Si", "Si", "Si", "Si", "Si", "Si", "Si", "Si", "Si", "Si", "Si", "Si", "Si", "Si", "Si", "Si", "Si", "Si", "Si", "Si", "Si", "Si", "Si", "Si", "Si", "Si", "Si", "Si", "Si", "Si", "Si", "Si", "Si", "Si", "Sc", "Si", "Si", "Si", "Si", "Si", "Si", "Si", "Ru", "Ru", "Ru", "Ru", "Ru", "Ru", "Sc", "Sc", "Sc", "Sc", "Sc", "Sc", "Ru", "Ru", "Ru", "Ru", "Ru", "Ru", "Sc", "Sc", "Sc", "Sc", "Sc", "Sc", "Ru", "Ru", "Ru", "Ru", "Ru", "Ru", "Sc", "Sc", "Sc", "Sc", "Sc", "Sc"], "cartesian_positions_angstrom": [[-0.314, 1.185, -16.451], [1.613, 3.913, -16.457], [-3.511, 7.527, -16.434], [-0.958, 5.727, -16.433], [-5.431, 4.807, -16.426], [-2.886, 3.006, -16.419], [-5.757, 7.086, -14.999], [-0.641, 3.475, -14.987], [1.272, 6.178, -14.973], [-3.83, 9.782, -14.978], [-3.187, 5.277, -14.926], [-1.276, 7.97, -14.887], [-0.305, 1.122, -13.245], [-5.477, 4.794, -13.078], [1.715, 4.005, -13.017], [-3.55, 7.565, -13.037], [-2.901, 3.049, -13.006], [-0.956, 5.697, -12.963], [-5.838, 7.094, -12.156], [-0.49, 3.263, -12.183], [1.374, 6.322, -12.108], [-3.316, 5.298, -12.069], [-3.766, 9.868, -12.03], [-1.34, 7.959, -11.963], [1.521, 3.952, -10.39], [-1.849, 3.992, -10.09], [-5.834, 6.715, -9.709], [2.016, 6.69, -9.71], [-3.741, 5.748, -9.672], [-3.793, 10.691, -9.668], [-1.805, 7.129, -9.675], [-0.031, 5.712, -9.223], [-3.777, 4.189, -7.774], [-5.796, 8.1, -7.725], [-1.955, 2.636, -7.694], [-3.87, 9.478, -7.681], [-1.867, 8.29, -7.675], [-0.042, 4.02, -7.601], [-1.891, 6.852, -5.793], [-5.771, 6.764, -5.779], [-1.941, 1.332, -5.749], [-3.792, 5.467, -5.787], [-0.021, -0.013, -5.779], [-0.02, 5.44, -5.736], [-3.846, 4.08, -3.846], [-3.846, 9.519, -3.846], [0.0, 4.08, -3.846], [-1.923, 8.159, -3.846], [1.923, 2.72, -3.846], [-1.923, 2.72, -3.846], [-1.923, 6.8, -1.923], [-5.77, 6.8, -1.923], [-1.923, 1.36, -1.923], [-3.846, 5.44, -1.923], [0.0, 0.0, -1.923], [0.0, 5.44, -1.923], [-3.846, 4.08, 0.0], [-3.846, 9.519, 0.0], [0.0, 4.08, 0.0], [-1.923, 8.159, 0.0], [1.923, 2.72, 0.0], [-1.923, 2.72, 0.0], [-1.923, 6.8, 1.923], [-5.77, 6.8, 1.923], [-1.923, 1.36, 1.923], [-3.846, 5.44, 1.923], [0.0, 0.0, 1.923], [0.0, 5.44, 1.923], [-3.846, 4.08, 3.846], [-3.846, 9.519, 3.846], [0.0, 4.08, 3.846], [-1.923, 8.159, 3.846], [1.923, 2.72, 3.846], [-1.923, 2.72, 3.846], [-1.918, 6.814, 5.791], [-5.781, 6.788, 5.771], [-1.927, 1.348, 5.744], [-3.844, 5.452, 5.776], [-0.01, -0.018, 5.787], [-0.005, 5.443, 5.751], [-0.011, 4.069, 7.648], [-1.924, 2.716, 7.644], [-3.874, 9.486, 7.72], [-3.828, 4.094, 7.705], [-1.922, 8.187, 7.728], [-5.794, 8.124, 7.708], [1.914, 6.767, 9.523], [-0.014, 5.451, 9.538], [-5.814, 6.716, 9.621], [-3.804, 5.488, 9.632], [-3.902, 10.809, 9.665], [-1.885, 6.876, 9.693], [-0.036, 4.046, 11.389], [-1.926, 2.696, 11.393], [1.746, 2.581, 11.55], [-3.72, 4.158, 11.582], [-1.824, 8.381, 11.59], [-3.992, 9.488, 11.637], [-3.732, 6.796, 12.339], [1.646, 6.967, 13.388], [0.27, 5.131, 13.416], [-6.136, 7.054, 13.974], [-4.235, 9.76, 14.019], [-1.603, 7.852, 14.045], [-3.593, 4.843, 14.104], [-1.006, 3.326, 14.454], [-3.901, 7.375, 14.948], [-5.809, 4.693, 15.042], [-1.44, 5.576, 15.047], [-0.566, 1.083, 15.107], [1.265, 3.741, 15.143], [-3.28, 2.809, 15.188], [0.908, 5.991, 16.893], [-4.19, 9.643, 16.927], [-6.108, 6.928, 16.938], [-1.677, 7.828, 16.954], [-3.595, 5.108, 16.978], [-1.007, 3.286, 17.141], [-1.336, 5.577, 18.446], [-0.682, 1.008, 18.431], [-3.277, 2.816, 18.442], [1.26, 3.759, 18.435], [-5.816, 4.658, 18.438], [-3.896, 7.374, 18.445], [-1.655, 7.825, 20.082], [0.911, 6.012, 20.056], [-4.214, 9.642, 20.061], [-3.577, 5.101, 20.086], [-1.015, 3.292, 20.129], [-6.14, 6.924, 20.065], [-5.819, 4.654, 21.641], [-3.263, 2.838, 21.654], [-0.693, 1.024, 21.636], [-3.898, 7.371, 21.646], [-1.336, 5.564, 21.654], [1.235, 3.749, 21.635], [-1.658, 7.831, 23.232], [0.908, 6.019, 23.199], [-4.217, 9.642, 23.195], [-3.584, 5.108, 23.224], [-1.019, 3.294, 23.214], [-6.145, 6.919, 23.193]]}, "structure_relaxed_in_r2scan": {"lattice_angstrom": [[3.846, 5.44, 0.0], [-7.693, 5.44, 0.0], [-0.386, -0.144, 41.258]], "species": ["Ru", "Ru", "Ru", "Ru", "Ru", "Ru", "Sc", "Sc", "Sc", "Sc", "Sc", "Sc", "Ru", "Ru", "Ru", "Ru", "Ru", "Ru", "Si", "Si", "Si", "Si", "Si", "Si", "Sc", "Sc", "Si", "Si", "Si", "Si", "Si", "Si", "Si", "Si", "Si", "Si", "Si", "Si", "Si", "Si", "Si", "Si", "Si", "Si", "Si", "Si", "Si", "Si", "Si", "Si", "Si", "Si", "Si", "Si", "Si", "Si", "Si", "Si", "Si", "Si", "Si", "Si", "Si", "Si", "Si", "Si", "Si", "Si", "Si", "Si", "Si", "Si", "Si", "Si", "Si", "Si", "Si", "Si", "Si", "Si", "Si", "Si", "Si", "Si", "Si", "Si", "Si", "Si", "Si", "Si", "Si", "Si", "Si", "Si", "Si", "Si", "Si", "Si", "Sc", "Si", "Si", "Si", "Si", "Si", "Si", "Si", "Ru", "Ru", "Ru", "Ru", "Ru", "Ru", "Sc", "Sc", "Sc", "Sc", "Sc", "Sc", "Ru", "Ru", "Ru", "Ru", "Ru", "Ru", "Sc", "Sc", "Sc", "Sc", "Sc", "Sc", "Ru", "Ru", "Ru", "Ru", "Ru", "Ru", "Sc", "Sc", "Sc", "Sc", "Sc", "Sc"], "cartesian_positions_angstrom": [[-0.315, 1.172, -16.447], [1.619, 3.898, -16.447], [-3.506, 7.521, -16.417], [-0.953, 5.711, -16.421], [-5.434, 4.791, -16.422], [-2.882, 2.992, -16.416], [-5.753, 7.067, -15.014], [-0.636, 3.457, -14.992], [1.28, 6.168, -14.999], [-3.832, 9.774, -14.994], [-3.184, 5.26, -14.952], [-1.272, 7.954, -14.922], [-0.273, 1.133, -13.217], [-5.48, 4.775, -13.066], [1.675, 3.915, -13.023], [-3.536, 7.532, -13.047], [-2.901, 3.027, -13.018], [-0.971, 5.667, -12.956], [-5.779, 7.053, -12.126], [-0.569, 3.257, -12.151], [1.371, 6.289, -12.121], [-3.314, 5.268, -12.069], [-3.77, 9.808, -12.026], [-1.343, 7.962, -11.959], [1.491, 3.977, -10.402], [-1.842, 4.061, -10.004], [-5.848, 6.719, -9.694], [2.041, 6.729, -9.77], [-3.767, 5.75, -9.688], [-3.796, 10.682, -9.689], [-1.81, 7.149, -9.707], [-0.006, 5.778, -9.17], [-3.8, 4.191, -7.765], [-5.801, 8.107, -7.714], [-1.961, 2.655, -7.686], [-3.875, 9.482, -7.686], [-1.881, 8.275, -7.681], [-0.039, 4.044, -7.59], [-1.898, 6.853, -5.793], [-5.773, 6.769, -5.778], [-1.938, 1.341, -5.753], [-3.798, 5.463, -5.789], [-0.022, -0.014, -5.783], [-0.02, 5.443, -5.734], [-3.846, 4.08, -3.846], [-3.846, 9.519, -3.846], [0.0, 4.08, -3.846], [-1.923, 8.159, -3.846], [1.923, 2.72, -3.846], [-1.923, 2.72, -3.846], [-1.923, 6.8, -1.923], [-5.77, 6.8, -1.923], [-1.923, 1.36, -1.923], [-3.846, 5.44, -1.923], [0.0, 0.0, -1.923], [0.0, 5.44, -1.923], [-3.846, 4.08, 0.0], [-3.846, 9.519, 0.0], [0.0, 4.08, 0.0], [-1.923, 8.159, 0.0], [1.923, 2.72, 0.0], [-1.923, 2.72, 0.0], [-1.923, 6.8, 1.923], [-5.77, 6.8, 1.923], [-1.923, 1.36, 1.923], [-3.846, 5.44, 1.923], [0.0, 0.0, 1.923], [0.0, 5.44, 1.923], [-3.846, 4.08, 3.846], [-3.846, 9.519, 3.846], [0.0, 4.08, 3.846], [-1.923, 8.159, 3.846], [1.923, 2.72, 3.846], [-1.923, 2.72, 3.846], [-1.921, 6.815, 5.793], [-5.78, 6.792, 5.776], [-1.925, 1.346, 5.74], [-3.846, 5.447, 5.78], [-0.006, -0.022, 5.79], [-0.005, 5.441, 5.748], [-0.009, 4.072, 7.643], [-1.921, 2.713, 7.636], [-3.873, 9.49, 7.727], [-3.83, 4.088, 7.709], [-1.927, 8.18, 7.736], [-5.792, 8.122, 7.719], [1.924, 6.767, 9.51], [-0.02, 5.462, 9.52], [-5.806, 6.727, 9.64], [-3.806, 5.473, 9.638], [-3.893, 10.809, 9.675], [-1.889, 6.882, 9.706], [-0.046, 4.072, 11.37], [-1.917, 2.684, 11.379], [1.728, 2.599, 11.58], [-3.702, 4.152, 11.626], [-1.823, 8.39, 11.62], [-3.998, 9.508, 11.663], [-3.755, 6.786, 12.265], [1.664, 6.953, 13.379], [0.241, 5.147, 13.405], [-6.121, 7.019, 13.989], [-4.229, 9.761, 14.018], [-1.62, 7.835, 14.052], [-3.603, 4.898, 14.117], [-0.992, 3.317, 14.46], [-3.897, 7.374, 14.941], [-5.821, 4.678, 15.027], [-1.437, 5.57, 15.047], [-0.574, 1.07, 15.091], [1.28, 3.747, 15.099], [-3.273, 2.829, 15.139], [0.915, 6.006, 16.925], [-4.182, 9.645, 16.955], [-6.109, 6.937, 16.966], [-1.676, 7.835, 16.984], [-3.591, 5.108, 17.011], [-1.005, 3.296, 17.158], [-1.329, 5.587, 18.45], [-0.682, 1.007, 18.429], [-3.281, 2.822, 18.445], [1.268, 3.769, 18.428], [-5.814, 4.66, 18.445], [-3.894, 7.376, 18.445], [-1.652, 7.825, 20.095], [0.912, 6.015, 20.068], [-4.21, 9.644, 20.062], [-3.573, 5.106, 20.098], [-1.013, 3.297, 20.136], [-6.138, 6.925, 20.063], [-5.819, 4.656, 21.635], [-3.261, 2.842, 21.652], [-0.692, 1.026, 21.624], [-3.897, 7.374, 21.641], [-1.331, 5.565, 21.648], [1.232, 3.75, 21.623], [-1.657, 7.831, 23.217], [0.908, 6.017, 23.18], [-4.216, 9.641, 23.175], [-3.581, 5.11, 23.209], [-1.014, 3.298, 23.202], [-6.142, 6.92, 23.173]]}}, {"contact_face": "(111)", "contact_strains_percent": [-1.6, -3.6], "area_angstrom2": 83.7, "formula": "Ru34Sc36Si112", "electron_barrier_eV": 0.21, "hole_barrier_eV": 0.91, "interface_energy_J_per_m2": -0.34, "rough_electron_barriers_at_the_semiconductors_upper_and_lower_faces_from_the_field_in_its_middle_eV": [0.39, 0.03], "depth_of_the_deepest_atom_whose_bonding_differs_from_the_bulks_angstrom": 3.7, "k_mesh": [4, 4, 1], "largest_force_eV_per_angstrom": 0.071, "relaxation_settled": true, "thickest_mixed_layer_angstrom": 3.3, "contact_atoms": 70, "contact_atoms_over_3.6_angstrom_from_the_semiconductors": 38, "structure_from_the_learned_potential": {"lattice_angstrom": [[-7.693, 0.0, 0.0], [-3.846, -10.879, 0.0], [-0.096, 2.737, 39.269]], "species": ["Ru", "Ru", "Ru", "Ru", "Ru", "Sc", "Sc", "Sc", "Sc", "Sc", "Ru", "Ru", "Ru", "Ru", "Si", "Ru", "Si", "Sc", "Sc", "Sc", "Si", "Si", "Sc", "Si", "Si", "Si", "Si", "Si", "Sc", "Si", "Si", "Si", "Si", "Si", "Si", "Si", "Si", "Si", "Si", "Si", "Si", "Si", "Si", "Si", "Si", "Si", "Si", "Si", "Si", "Si", "Si", "Si", "Si", "Si", "Si", "Si", "Si", "Si", "Si", "Si", "Si", "Si", "Si", "Si", "Si", "Si", "Si", "Si", "Si", "Si", "Si", "Si", "Si", "Si", "Si", "Si", "Si", "Si", "Si", "Si", "Si", "Si", "Si", "Si", "Si", "Si", "Si", "Si", "Si", "Si", "Si", "Si", "Si", "Si", "Si", "Si", "Si", "Si", "Si", "Si", "Si", "Si", "Si", "Si", "Si", "Si", "Si", "Si", "Si", "Si", "Si", "Si", "Si", "Si", "Si", "Si", "Si", "Si", "Si", "Si", "Si", "Si", "Si", "Si", "Si", "Sc", "Si", "Si", "Ru", "Si", "Si", "Si", "Si", "Si", "Ru", "Ru", "Ru", "Sc", "Sc", "Sc", "Sc", "Sc", "Ru", "Ru", "Ru", "Ru", "Ru", "Sc", "Sc", "Sc", "Sc", "Sc", "Ru", "Ru", "Ru", "Ru", "Ru", "Sc", "Sc", "Sc", "Sc", "Sc", "Ru", "Ru", "Ru", "Ru", "Ru", "Sc", "Sc", "Sc", "Sc", "Sc", "Ru", "Ru", "Ru", "Ru", "Ru", "Sc", "Sc", "Sc", "Sc", "Sc"], "cartesian_positions_angstrom": [[-2.566, -1.266, -15.747], [-6.399, -7.801, -15.588], [-6.418, -3.436, -15.503], [-10.28, -9.958, -15.448], [-2.618, -5.627, -15.402], [-7.756, -5.576, -14.822], [-7.739, -9.944, -14.832], [-7.678, -1.304, -14.784], [-3.891, -3.466, -14.662], [-3.796, -7.786, -14.502], [-5.296, -5.665, -13.571], [-4.977, -1.251, -13.553], [-5.208, -10.079, -13.55], [-1.313, -3.33, -13.535], [-2.621, -1.285, -13.497], [-8.797, -7.762, -13.284], [-6.404, -7.856, -13.279], [-10.297, -10.234, -12.683], [-6.428, -3.327, -12.659], [-2.622, -5.446, -12.524], [-7.482, -5.812, -12.21], [-0.69, -1.159, -11.975], [-7.356, -10.162, -11.878], [-4.86, -8.832, -11.531], [-2.294, -2.793, -11.41], [-5.006, -6.448, -11.403], [-10.179, -7.915, -11.336], [-4.461, -1.898, -11.28], [-7.467, -7.725, -10.281], [-7.505, -5.073, -9.849], [-5.565, -3.659, -9.709], [-7.681, -0.229, -9.737], [-9.686, -9.582, -9.633], [-3.907, -5.346, -9.607], [-1.903, -4.073, -9.532], [-5.768, -9.801, -9.503], [-3.999, -0.222, -9.473], [-7.645, -6.677, -7.818], [-9.591, -8.113, -7.768], [-5.77, -8.17, -7.748], [-3.853, -6.788, -7.755], [-7.69, -1.4, -7.691], [-1.927, -2.736, -7.621], [-5.774, -2.703, -7.603], [-3.849, -1.403, -7.503], [-9.606, -9.471, -5.802], [-5.772, -9.491, -5.778], [-5.76, -4.118, -5.75], [-1.925, -4.114, -5.741], [-7.686, -5.451, -5.788], [-3.845, -5.476, -5.784], [-3.844, 0.058, -5.708], [0.004, 0.03, -5.803], [-7.693, -6.8, -3.846], [-3.846, -6.8, -3.846], [-3.846, -1.36, -3.846], [-7.693, -1.36, -3.846], [-5.77, -2.72, -3.846], [-1.923, -2.72, -3.846], [-5.77, -8.159, -3.846], [-9.616, -8.159, -3.846], [-5.77, -4.08, -1.923], [-1.923, -4.08, -1.923], [-5.77, -9.519, -1.923], [-9.616, -9.519, -1.923], [-3.846, 0.0, -1.923], [0.0, 0.0, -1.923], [-3.846, -5.44, -1.923], [-7.693, -5.44, -1.923], [-3.846, -1.36, 0.0], [-7.693, -1.36, 0.0], [-3.846, -6.8, 0.0], [-7.693, -6.8, 0.0], [-5.77, -8.159, 0.0], [-9.616, -8.159, 0.0], [-1.923, -2.72, 0.0], [-5.77, -2.72, 0.0], [-5.77, -9.519, 1.923], [-9.616, -9.519, 1.923], [-1.923, -4.08, 1.923], [-5.77, -4.08, 1.923], [-3.846, -5.44, 1.923], [-7.693, -5.44, 1.923], [0.0, 0.0, 1.923], [-3.846, 0.0, 1.923], [-3.846, -6.8, 3.846], [-7.693, -6.8, 3.846], [-7.693, -1.36, 3.846], [-3.846, -1.36, 3.846], [-1.923, -2.72, 3.846], [-5.77, -2.72, 3.846], [-9.616, -8.159, 3.846], [-5.77, -8.159, 3.846], [-1.931, -4.104, 5.744], [-5.758, -4.098, 5.786], [-9.632, -9.491, 5.793], [-5.771, -9.515, 5.777], [0.001, 0.009, 5.739], [-3.867, 0.029, 5.745], [-7.692, -5.447, 5.772], [-3.843, -5.465, 5.808], [-7.711, -1.414, 7.594], [-1.968, -2.724, 7.626], [-3.844, -1.34, 7.638], [-7.69, -6.819, 7.691], [-5.754, -8.134, 7.7], [-5.762, -2.72, 7.71], [-9.626, -8.165, 7.77], [-3.856, -6.786, 7.79], [-7.69, -0.05, 9.455], [-2.031, -4.089, 9.52], [-7.774, -5.397, 9.546], [-7.575, -10.856, 9.561], [-5.652, -9.471, 9.611], [-9.599, -9.623, 9.644], [-5.81, -3.987, 9.73], [-3.919, -5.485, 9.795], [-7.848, -1.427, 11.318], [-3.659, -1.443, 11.402], [-8.591, -6.401, 11.513], [-1.861, -3.065, 11.603], [-5.766, -2.456, 11.73], [-9.64, -8.505, 11.723], [-5.539, -8.752, 11.91], [-3.406, -6.494, 12.008], [-6.193, -5.305, 12.053], [-7.46, -10.02, 12.296], [-1.212, -0.121, 12.912], [-9.286, -4.913, 13.208], [-3.722, -9.163, 13.583], [-7.692, -7.238, 13.603], [-3.989, -4.822, 13.689], [-7.754, -3.198, 13.72], [-4.516, -0.835, 13.72], [-5.164, -7.178, 13.717], [-9.034, -9.382, 13.916], [-5.445, -2.978, 14.057], [-2.64, -2.67, 14.954], [-6.936, -0.683, 14.971], [-2.584, -7.048, 14.993], [-6.415, -9.615, 15.0], [-6.578, -5.177, 15.211], [-7.766, -7.352, 15.94], [-3.929, -9.307, 15.942], [-3.987, -5.004, 15.977], [-4.111, -0.727, 15.976], [-7.874, -2.92, 16.022], [-9.119, -9.43, 16.961], [-5.304, -2.863, 17.005], [-5.205, -7.257, 17.002], [-9.125, -5.04, 17.043], [-1.458, -0.714, 17.129], [-2.664, -7.217, 17.854], [-6.547, -5.084, 17.907], [-2.727, -2.881, 17.854], [-6.59, -0.699, 17.867], [-6.532, -9.43, 17.834], [-4.016, -0.718, 18.908], [-3.947, -9.402, 18.906], [-7.814, -7.248, 18.88], [-3.972, -5.049, 18.909], [-7.836, -2.891, 18.939], [-9.102, -9.413, 19.811], [-5.233, -7.232, 19.815], [-9.105, -5.061, 19.84], [-5.27, -2.888, 19.837], [-1.419, -0.718, 19.85], [-2.713, -2.89, 20.794], [-6.533, -0.718, 20.795], [-6.53, -9.41, 20.713], [-2.672, -7.219, 20.779], [-6.53, -5.069, 20.773], [-3.966, -0.714, 21.779], [-3.963, -9.406, 21.742], [-7.806, -7.232, 21.74], [-3.957, -5.048, 21.82], [-7.821, -2.905, 21.761], [-9.132, -5.046, 22.695], [-5.223, -2.889, 22.702], [-1.414, -0.728, 22.641], [-9.104, -9.424, 22.626], [-5.194, -7.206, 22.651]]}, "structure_relaxed_in_r2scan": {"lattice_angstrom": [[-7.693, 0.0, 0.0], [-3.846, -10.879, 0.0], [-0.139, 2.756, 39.344]], "species": ["Ru", "Ru", "Ru", "Ru", "Ru", "Sc", "Sc", "Sc", "Sc", "Sc", "Ru", "Ru", "Ru", "Ru", "Si", "Ru", "Si", "Sc", "Sc", "Sc", "Si", "Si", "Sc", "Si", "Si", "Si", "Si", "Si", "Sc", "Si", "Si", "Si", "Si", "Si", "Si", "Si", "Si", "Si", "Si", "Si", "Si", "Si", "Si", "Si", "Si", "Si", "Si", "Si", "Si", "Si", "Si", "Si", "Si", "Si", "Si", "Si", "Si", "Si", "Si", "Si", "Si", "Si", "Si", "Si", "Si", "Si", "Si", "Si", "Si", "Si", "Si", "Si", "Si", "Si", "Si", "Si", "Si", "Si", "Si", "Si", "Si", "Si", "Si", "Si", "Si", "Si", "Si", "Si", "Si", "Si", "Si", "Si", "Si", "Si", "Si", "Si", "Si", "Si", "Si", "Si", "Si", "Si", "Si", "Si", "Si", "Si", "Si", "Si", "Si", "Si", "Si", "Si", "Si", "Si", "Si", "Si", "Si", "Si", "Si", "Si", "Si", "Si", "Si", "Si", "Si", "Sc", "Si", "Si", "Ru", "Si", "Si", "Si", "Si", "Si", "Ru", "Ru", "Ru", "Sc", "Sc", "Sc", "Sc", "Sc", "Ru", "Ru", "Ru", "Ru", "Ru", "Sc", "Sc", "Sc", "Sc", "Sc", "Ru", "Ru", "Ru", "Ru", "Ru", "Sc", "Sc", "Sc", "Sc", "Sc", "Ru", "Ru", "Ru", "Ru", "Ru", "Sc", "Sc", "Sc", "Sc", "Sc", "Ru", "Ru", "Ru", "Ru", "Ru", "Sc", "Sc", "Sc", "Sc", "Sc"], "cartesian_positions_angstrom": [[-2.543, -1.285, -15.823], [-6.369, -7.814, -15.651], [-6.409, -3.453, -15.535], [-10.226, -9.994, -15.524], [-2.588, -5.625, -15.453], [-7.733, -5.617, -14.828], [-7.696, -9.958, -14.849], [-7.664, -1.319, -14.816], [-3.859, -3.479, -14.685], [-3.747, -7.808, -14.576], [-5.261, -5.686, -13.591], [-4.955, -1.278, -13.58], [-5.152, -10.1, -13.556], [-1.293, -3.357, -13.556], [-2.587, -1.303, -13.583], [-8.729, -7.781, -13.232], [-6.351, -7.91, -13.345], [-10.222, -10.236, -12.728], [-6.426, -3.374, -12.705], [-2.601, -5.454, -12.542], [-7.433, -5.842, -12.184], [-0.659, -1.202, -12.005], [-7.221, -10.255, -11.896], [-4.823, -8.798, -11.551], [-2.317, -2.767, -11.431], [-5.038, -6.458, -11.411], [-10.184, -7.925, -11.316], [-4.496, -1.917, -11.296], [-7.515, -7.758, -10.328], [-7.56, -5.058, -9.847], [-5.597, -3.651, -9.723], [-7.697, -0.264, -9.728], [-9.734, -9.593, -9.59], [-3.961, -5.368, -9.616], [-1.954, -4.063, -9.547], [-5.766, -9.808, -9.507], [-4.05, -0.237, -9.498], [-7.673, -6.659, -7.838], [-9.608, -8.118, -7.758], [-5.8, -8.171, -7.764], [-3.876, -6.793, -7.754], [-7.712, -1.408, -7.674], [-1.958, -2.739, -7.626], [-5.792, -2.712, -7.608], [-3.875, -1.397, -7.512], [-9.617, -9.471, -5.794], [-5.783, -9.482, -5.787], [-5.763, -4.117, -5.751], [-1.937, -4.111, -5.745], [-7.692, -5.448, -5.794], [-3.852, -5.482, -5.783], [-3.852, 0.056, -5.712], [-0.011, 0.028, -5.799], [-7.693, -6.8, -3.846], [-3.846, -6.8, -3.846], [-3.846, -1.36, -3.846], [-7.693, -1.36, -3.846], [-5.77, -2.72, -3.846], [-1.923, -2.72, -3.846], [-5.77, -8.159, -3.846], [-9.616, -8.159, -3.846], [-5.77, -4.08, -1.923], [-1.923, -4.08, -1.923], [-5.77, -9.519, -1.923], [-9.616, -9.519, -1.923], [-3.846, 0.0, -1.923], [0.0, 0.0, -1.923], [-3.846, -5.44, -1.923], [-7.693, -5.44, -1.923], [-3.846, -1.36, 0.0], [-7.693, -1.36, 0.0], [-3.846, -6.8, 0.0], [-7.693, -6.8, 0.0], [-5.77, -8.159, 0.0], [-9.616, -8.159, 0.0], [-1.923, -2.72, 0.0], [-5.77, -2.72, 0.0], [-5.77, -9.519, 1.923], [-9.616, -9.519, 1.923], [-1.923, -4.08, 1.923], [-5.77, -4.08, 1.923], [-3.846, -5.44, 1.923], [-7.693, -5.44, 1.923], [0.0, 0.0, 1.923], [-3.846, 0.0, 1.923], [-3.846, -6.8, 3.846], [-7.693, -6.8, 3.846], [-7.693, -1.36, 3.846], [-3.846, -1.36, 3.846], [-1.923, -2.72, 3.846], [-5.77, -2.72, 3.846], [-9.616, -8.159, 3.846], [-5.77, -8.159, 3.846], [-1.92, -4.105, 5.739], [-5.749, -4.102, 5.785], [-9.625, -9.483, 5.8], [-5.764, -9.516, 5.776], [0.011, 0.008, 5.735], [-3.861, 0.03, 5.734], [-7.685, -5.45, 5.771], [-3.828, -5.466, 5.806], [-7.695, -1.41, 7.592], [-1.945, -2.731, 7.622], [-3.826, -1.35, 7.612], [-7.677, -6.816, 7.69], [-5.739, -8.128, 7.689], [-5.749, -2.722, 7.706], [-9.61, -8.167, 7.785], [-3.84, -6.777, 7.791], [-7.68, -0.026, 9.44], [-2.0, -4.083, 9.529], [-7.746, -5.404, 9.552], [-7.537, -10.871, 9.513], [-5.648, -9.449, 9.606], [-9.562, -9.63, 9.658], [-5.764, -3.965, 9.739], [-3.882, -5.49, 9.804], [-7.856, -1.422, 11.284], [-3.635, -1.439, 11.37], [-8.581, -6.433, 11.513], [-1.853, -3.082, 11.625], [-5.756, -2.414, 11.726], [-9.601, -8.508, 11.74], [-5.57, -8.7, 11.906], [-3.416, -6.497, 12.037], [-6.269, -5.24, 12.102], [-7.417, -10.082, 12.365], [-1.165, -0.043, 12.865], [-9.319, -4.942, 13.203], [-3.711, -9.132, 13.658], [-7.738, -7.209, 13.64], [-4.022, -4.829, 13.73], [-7.802, -3.232, 13.765], [-4.529, -0.837, 13.805], [-5.169, -7.159, 13.701], [-9.03, -9.388, 13.955], [-5.471, -2.962, 14.049], [-2.664, -2.697, 15.017], [-6.958, -0.678, 14.998], [-2.614, -7.031, 15.015], [-6.422, -9.596, 15.054], [-6.607, -5.184, 15.225], [-7.804, -7.337, 15.991], [-3.949, -9.324, 16.022], [-4.009, -4.994, 16.036], [-4.09, -0.714, 16.055], [-7.875, -2.901, 16.075], [-9.126, -9.412, 17.0], [-5.327, -2.868, 17.046], [-5.226, -7.242, 17.044], [-9.132, -5.025, 17.066], [-1.463, -0.705, 17.16], [-2.676, -7.203, 17.892], [-6.559, -5.074, 17.949], [-2.742, -2.872, 17.888], [-6.596, -0.692, 17.919], [-6.538, -9.413, 17.876], [-4.031, -0.714, 18.952], [-3.955, -9.393, 18.939], [-7.82, -7.229, 18.911], [-3.975, -5.044, 18.944], [-7.852, -2.889, 18.98], [-9.11, -9.401, 19.844], [-5.238, -7.22, 19.844], [-9.116, -5.05, 19.88], [-5.281, -2.881, 19.886], [-1.432, -0.711, 19.878], [-2.727, -2.885, 20.831], [-6.555, -0.708, 20.84], [-6.541, -9.399, 20.735], [-2.675, -7.22, 20.814], [-6.539, -5.054, 20.811], [-3.991, -0.708, 21.822], [-3.973, -9.407, 21.786], [-7.809, -7.218, 21.778], [-3.968, -5.048, 21.86], [-7.834, -2.89, 21.818], [-9.135, -5.04, 22.72], [-5.246, -2.884, 22.753], [-1.438, -0.727, 22.675], [-9.109, -9.411, 22.669], [-5.203, -7.204, 22.664]]}}], "notes_on_the_results": {"notes": ["at electron barriers under 0.11 eV the Fermi level is inside r²SCAN's own conduction band, whose electrons may hold the barrier up", "in all of its cells the two crystals have mixed, so the interface isn't abrupt: the barrier there is that of the mixed layer found, and not of the contact's own crystal and face, and the interface energy includes the heat of that reaction, as far as this thin cell and short search let it go", "the search could add or remove atoms at the chemical potentials given, as if from a reservoir, and the interface energy includes what that gained; had the two crystals been their only source, with pure elements left over, the same cells would give −0.28 J/m², or less if those elements reacted in turn"]}, "run_times": ["structure search with the learned potential PET-MAD, 5 runs (89 to 182 atoms): 440 to 1,347 s each on 16 vCPUs (AMD EPYC, Intel Xeon).", "r²SCAN relaxation in our DFT code, 3 runs (89 to 182 atoms): 62 to 309 s each on 16 vCPUs (AMD EPYC, Intel Xeon).", "r²SCAN single point in our DFT code (89 atoms): 214 s on 16 vCPUs (AMD EPYC).", "r²SCAN single point in our DFT code, 2 runs (142 to 182 atoms): 162 to 255 s each on 16 vCPUs (AMD EPYC, Intel Xeon)."]}